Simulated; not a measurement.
{"material": "amorphous Ge₃₇As₂₆Ga₆S₃₁", "nominal_atomic_percent": {"As": 26.0, "Ga": 6.0, "Ge": 37.0, "S": 31.0}, "how_its_cells_were_made": "A learned potential (a NEP) cooled 6 melts of about 100 atoms (starting temperature 1200 K) at 0.7 K/ps, under 0.3 GPa, and another, PET-MAD, annealed them. VASP, in r²SCAN+rVV10 without spin, then relaxed each glass's atoms and volume at 0 K. The melts were cooled under a load, which was chosen to bring six trial glasses near their measured densities. So fast a quench leaves more disorder than a real glass has, and the composition may really crystallise or unmix.", "cell": "Number 4 of 6. One cell's values scatter about the glass's.", "atoms_in_the_cell": {"As": 26, "Ga": 6, "Ge": 37, "S": 31}, "structure": {"method": "A learned potential's quench, last relaxed in r²SCAN+rVV10 by our DFT code.", "cubic_cell_side_angstrom": 13.414, "positions_angstrom": {"As": [[8.6, 11.6, 6.54], [4.45, 4.93, 2.9], [2.02, 11.74, 6.31], [6.04, 7.87, 3.44], [0.05, 1.45, 5.83], [4.24, 3.62, 10.16], [3.26, 5.64, 4.97], [12.16, 2.68, 0.82], [4.26, 12.53, 2.48], [2.19, 4.6, 13.33], [4.5, 5.97, 10.86], [11.96, 13.18, 4.87], [12.05, 12.77, 8.67], [8.95, 5.36, 2.32], [3.54, 4.37, 7.0], [6.82, 0.21, 4.58], [5.37, 8.23, 7.16], [0.58, 6.84, 10.41], [2.36, 5.93, 1.96], [8.5, 11.9, 4.03], [2.47, 6.81, 12.06], [5.97, 0.91, 2.34], [10.11, 9.67, 6.43], [4.81, 11.52, 4.69], [7.19, 6.71, 6.37], [6.59, 10.29, 3.53]], "Ga": [[11.84, 6.25, 7.08], [5.86, 3.52, 6.8], [4.36, 12.75, 10.19], [7.77, 1.2, 8.5], [12.29, 12.0, 12.99], [8.36, 2.04, 4.91]], "Ge": [[9.99, 7.4, 12.28], [2.97, 1.82, 11.69], [1.04, 5.17, 3.93], [9.35, 0.25, 1.54], [6.12, 2.76, 11.4], [12.79, 7.06, 3.96], [13.12, 11.14, 5.81], [4.6, 6.2, 8.36], [2.89, 10.04, 4.73], [1.15, 4.66, 9.1], [10.29, 13.24, 10.27], [11.57, 4.11, 10.15], [10.5, 13.17, 6.79], [13.34, 2.91, 3.71], [8.58, 4.3, 0.15], [13.11, 9.55, 3.89], [7.4, 9.95, 12.2], [1.78, 13.15, 2.14], [3.45, 9.17, 10.68], [9.5, 9.5, 10.84], [8.81, 8.03, 7.69], [13.22, 4.42, 12.92], [4.84, 8.27, 1.09], [1.86, 0.23, 4.66], [0.44, 8.66, 8.66], [9.94, 2.25, 13.34], [10.2, 7.21, 1.32], [11.12, 3.96, 2.77], [5.85, 9.91, 10.22], [10.14, 2.21, 10.92], [4.17, 7.96, 5.08], [12.0, 10.39, 7.93], [4.1, 2.44, 3.09], [1.21, 12.14, 10.5], [11.99, 6.13, 11.61], [5.5, 10.72, 1.37], [11.72, 10.22, 1.95]], "S": [[9.7, 9.25, 2.19], [6.79, 5.28, 8.2], [10.36, 6.79, 8.7], [12.7, 9.8, 13.39], [12.39, 6.77, 1.71], [1.69, 9.83, 2.85], [8.07, 2.88, 10.1], [2.44, 1.94, 1.69], [2.53, 0.56, 9.57], [10.92, 6.39, 5.04], [9.51, 1.84, 7.0], [3.53, 1.73, 5.15], [10.18, 12.12, 12.16], [5.28, 0.71, 11.89], [0.36, 0.01, 12.2], [5.54, 11.58, 8.72], [8.69, 5.63, 11.75], [6.83, 8.07, 13.32], [5.76, 1.44, 7.69], [3.3, 11.31, 11.7], [9.95, 1.92, 3.27], [7.64, 8.42, 9.61], [7.03, 11.72, 0.11], [7.04, 3.84, 4.9], [12.44, 4.16, 7.99], [11.66, 12.53, 1.76], [2.54, 9.45, 8.56], [0.47, 7.27, 6.89], [8.27, 12.7, 9.55], [0.2, 3.22, 10.88], [6.37, 3.67, 0.01]]}}, "density": {"method": "The volume that VASP's r²SCAN+rVV10 gave after the learned potential's quench.", "known_error": "It was about 4% under the measured density in 32 chalcogenide glasses and films.", "g_per_cm3": 4.16}, "thermal_conductivity": {"method": "Calculated by the harmonic theory of Allen and Feldman, in r²SCAN+rVV10 without spin, by our plane-wave PAW DFT code. That relaxed the cell's atoms again at its volume, to 0.003 eV/Å, and found its force constants by perturbation theory, at 420 eV and Γ. They were interpolated to 4×4×4 wavevectors. The long-ranged forces of the Born charges are left out in this cell, where the filled and empty levels at that k-point, which may be a defect's, lie within 0.5 eV, and the levels there are smeared by 0.05 eV. A mode's diffusivity sums its couplings to the others by the heat flux, and we gave that sum's delta function a Gaussian's standard deviation of 0.57 meV, which is four spacings of the lower half of the modes. The modes have Bose–Einstein statistics, and the structure is frozen at every temperature. Anharmonicity, the long free paths of sound waves, any electrons' heat and a film's interfaces are left out.", "known_error": "It usually reads low, and it failed its check on changes. For about 35 chalcogenide glasses and films at room temperature, it gave a median of about 0.75 of the measured value, and 0.6 to 1.15 for eight in ten. Most bulk selenides read about 0.7, as did Ge₂Sb₂Te₅, the best-measured film, while one laboratory's films and two Te-rich glasses mostly read high. It followed the changes among bulk Ge–Ga–Se glasses, but among like tellurides it did worse than assuming none. Other temperatures are unchecked, and many such glasses soften or crystallise below 600 K.", "at_300_k_w_per_m_k": 0.236, "along_x_y_and_z_at_300_k_w_per_m_k": [0.24, 0.249, 0.218], "by_temperature_w_per_m_k": {"100 K": 0.2, "150 K": 0.219, "200 K": 0.228, "250 K": 0.233, "300 K": 0.236, "400 K": 0.238, "500 K": 0.24, "600 K": 0.24}}, "run_times": ["r²SCAN+rVV10 relaxation, perturbation theory and Allen–Feldman sums in our DFT code (100 atoms): 980 s on 16 vCPUs (AMD EPYC)."]}